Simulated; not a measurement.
{"formula": "LiInUCl6", "space_group": "P-31c", "property": "band gap", "method": {"name": "HSE06, without phonons or spin–orbit coupling", "program": "dft", "known_error": "We have no test on such magnets, and in our tests on four magnetic dioxides of actinides HSE06 missed the measured gap by 0.3 eV on average."}, "notes": ["The least direct gap is taken within one spin.", "Spin–orbit coupling, which is left out, splits a partly filled f shell, and may change this gap markedly.", "The remaining notes are on the crystal's structure and ground state.", "The ground state's moments on uranium are the spins alone, without the orbital moments that spin–orbit coupling brings. The real moments on uranium, and their order, may be quite different, or they may vanish.", "r²SCAN+U can choose the wrong magnetic order, or give one to a crystal that really has none."], "caution": "Some of these results are doubtful; see the notes after them.", "values": {"band_gap_eV": 2.71, "gap_type": "indirect", "valence_top_at": "Γ", "conduction_bottom_at": "H", "least_direct_gap_eV": 2.8, "least_direct_gap_at": "Γ", "band_gap_with_spin_orbit_eV": null, "sizes_of_the_largest_moments_within_atomic_spheres_μB": {"U": 1.88}}, "structure": {"cell": {"a": 6.749, "c": 13.977}, "sites": [["Li", "2c", "1/3", "2/3", 0.25], ["In", "2b", 0, 0, 0], ["U", "2d", "2/3", "1/3", 0.25], ["Cl", "12i", 0.0041, 0.3697, 0.1419]], "relaxed_in": "r²SCAN+U (U = 1 eV on uranium)", "starting_structure": "a calculated one from the Alexandria database"}, "ground_state": {"method": "r²SCAN+U", "program": "dft", "energy_above_hull_meV_per_atom": 61, "band_gap_eV": 1.46, "band_gap_with_spin_orbit_eV": 1.22, "magnetic_order": "ferromagnetic", "kind_of_order_is_decided_in_this_method": false}, "notes_on_the_results": {"notes": ["Both edges belong to the majority spin.", "HSE06's state is the lower of two that were found with the d or f orbitals filled differently, by 94 meV per atom.", "HSE06 with spin–orbit coupling isn't set up here for magnets. The change that the coupling makes in r²SCAN+U would leave a gap of 2.47 eV, but what it does to this partly filled shell there needn't hold in HSE06.", "The remaining notes are on the crystal's structure and ground state.", "The magnetic order is undecided, since the lowest states are too close to rank with confidence.", "The gap depends on the order: in r²SCAN+U and on the same k-points, another state, with opposed spins and no net moment, has a gap that is 0.12 eV wider."]}, "run_times": {"this_property": ["HSE06 single point with band energies (18 atoms, 18 k-points, bands at 2 k-points, spin-polarised): 7.8 min on 16 vCPUs (Intel Xeon).", "HSE06 single point with band energies (18 atoms, 18 k-points, bands at 2 k-points, spin-polarised): 2.3 min on 32 vCPUs (Intel Xeon).", "PBEsol+U single point, 2 runs (18 atoms, 12 k-points, spin-polarised): 25 to 29 s each on 4 vCPUs (Intel Xeon).", "PBEsol+U search for the lowest filling of the orbitals (18 atoms, 12 k-points, spin-polarised, light settings): 74 s on 4 vCPUs (Intel Xeon).", "Together these used 3.4 vCPU-hours."]}}